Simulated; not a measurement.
{"formula": "ScFe3B4", "space_group": "Cmcm", "property": "electric field gradients and quadrupole couplings", "method": {"name": "r²SCAN", "program": "dft", "known_error": "In our tests on 74 crystals, none a known magnet or with a U, 83 quadrupole couplings lay typically 10% from the measured ones, but small ones can be far off, and in four salts with nearly degenerate d orbitals Fe's Mössbauer splittings were mostly 1.6 to 3 times too large."}, "notes": ["The gradients are for atoms at rest. Vzz is the tensor's principal value of largest size. A coupling is the size of eQVzz/h, for the isotope's tabulated quadrupole moment Q (Stone, IAEA, INDC(NDS)-0833, 2021). A site's number counts its element's sites in the structure's order.", "The gradients are those of the magnetic state, whose order, uneven filling of the orbitals or slight distortion can give a site a gradient or an asymmetry that the structure's symmetry forbids. Where it makes a site's atoms differ, the largest is given. An NQR line leaves out the hyperfine field of that order, which would split it.", "The remaining notes are on the crystal's structure and ground state.", "r²SCAN puts the magnetic metals Cr, Fe and Co too low in energy beside many of their compounds, so one that has been made can seem unstable, most of all where that element is among its competing phases.", "r²SCAN can give a metal moments that are too large, or that the real one lacks, and can choose the wrong order."], "caution": "Some of these results are doubtful; see the notes after them.", "values": {"sites": {"Sc": {"Vzz_1e21_V_per_m2": 3.49, "asymmetry": 0.19, "isotope": "45Sc", "quadrupole_coupling_size_MHz": 18.6, "highest_NQR_line_MHz": 3.96}, "Fe1": {"Vzz_1e21_V_per_m2": -4.97, "asymmetry": 0.62}, "Fe2": {"Vzz_1e21_V_per_m2": -4.11, "asymmetry": 0.03}, "B1": {"Vzz_1e21_V_per_m2": 0.63, "asymmetry": 0.62, "Vzz_axis": "along b", "isotope": "11B", "quadrupole_coupling_size_MHz": 0.619, "highest_NQR_line_MHz": 0.328}, "B2": {"Vzz_1e21_V_per_m2": -0.72, "asymmetry": 0.13, "Vzz_axis": "along b", "isotope": "11B", "quadrupole_coupling_size_MHz": 0.705, "highest_NQR_line_MHz": 0.354}, "B3": {"Vzz_1e21_V_per_m2": -0.89, "asymmetry": 0.68, "Vzz_axis": "towards a neighbouring Fe", "isotope": "11B", "quadrupole_coupling_size_MHz": 0.876, "highest_NQR_line_MHz": 0.47}}}, "structure": {"cell": {"a": 2.945, "b": 10.803, "c": 9.001}, "sites": [["Sc", "4a", 0, 0, 0], ["Fe", "4c", 0, 0.5022, 0.25], ["Fe", "8f", 0, 0.2869, 0.6077], ["B", "4c", 0, 0.1376, 0.25], ["B", "4c", 0, 0.8657, 0.25], ["B", "8f", 0, 0.3443, 0.118]], "relaxed_in": "r²SCAN", "starting_structure": "a guess, made by putting other elements into another crystal's structure, and relaxing or resizing it with learned potentials"}, "ground_state": {"method": "r²SCAN", "program": "dft", "energy_above_hull_meV_per_atom": 205, "magnetic_order": "antiferromagnetic"}, "notes_on_the_results": {"notes": ["By Löwdin's projections, B1's p orbital along the axis of Vzz holds 0.79 electrons, and the two across it 0.96 each on average; B2's p orbital along the axis of Vzz holds 0.98 electrons, and the two across it 0.82 each on average; B3's p orbital along the axis of Vzz holds 0.98 electrons, and the two across it 0.82 each on average. These counts move charge from anions to cations, so they compare only between sites with like neighbours, and to about 0.03 electron. In our tests an imbalance of under 0.2 electron followed the gradient poorly.", "At Sc, Fe1 and Fe2, a coarser mesh of k-points may change the gradient by up to a quarter, or by 0.04 × 10²¹ V/m² where it is small."]}, "run_times": {"this_property": ["r²SCAN single point with electric field gradients, 2 runs (16 atoms, spin-polarised): 91 s (648 k-points) and 6.5 min (1,500 k-points) on 16 vCPUs.", "r²SCAN single point (16 atoms, 648 k-points, spin-polarised): 4.9 min on 16 vCPUs (Intel Xeon).", "Together these used 3.5 vCPU-hours."]}}